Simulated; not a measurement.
{"formula": "ZnFeF5", "space_group": "P-1", "property": "magnetic ordering temperature, exchange couplings and magnons", "method": {"name": "r²SCAN+U (U = 2.5 eV on Fe) fit to collinear orders' energies, with a classical Monte Carlo", "program": "The DFT code and UppASD 6.0.2", "known_error": "On oxides and fluorides with a U it was mostly too low, and came within a quarter of the measured ordering temperature for 7 of 9 in our first test but only 1 of 11 in a second, where it gave 0.1 to 2 times the measured one, and it was far too high for a ferromagnetic iodide."}, "notes": ["The couplings are from the energies of collinear orders, with the relaxed crystal held. 26 runs were made, in cells of up to 56 atoms. The k-meshes have 16 to 30 points.", "The magnons are from linear spin-wave theory without anisotropy.", "The Curie–Weiss temperature is much rougher than an ordering temperature, and can have the wrong sign where couplings compete.", "A coupling's neighbours are the number of such pairs that an atom of its first site has, on average.", "With the same couplings, quantum spins S would have mean-field and Curie–Weiss temperatures (S + 1)/S times as large as these classical ones.", "With a U the couplings and magnons may still be too strong. Classical spins order too low, which can hide that in the temperature.", "An element's sites are numbered as they come in the structure.", "The remaining notes are on the crystal's structure and ground state.", "In our tests on five chlorides and bromides, the gap in r²SCAN with a U was up to 1.5 eV too narrow. We have tested no fluoride, whose gap may be several eV too narrow.", "r²SCAN+U can choose the wrong magnetic order, or give one to a crystal that really has none."], "values": {"neel_temperature_K": 44, "mean_field_temperature_K": 127, "curie_weiss_temperature_K": -142, "model_keeps_the_order": true, "magnon_bandwidth_meV": 14, "fastest_magnon_speed_km_per_s": 7.3, "slowest_magnon_speed_km_per_s": 1.6, "mean_spins_with_what_they_induce_μB": {"Fe1": 5.0, "Fe2": 5.0}, "chief_couplings": [{"pair": "Fe1–Fe2", "distance_Å": 3.74, "neighbours": 2, "spins": "opposed", "J_meV": -15.3}, {"pair": "Fe1–Fe2", "distance_Å": 5.18, "neighbours": 2, "spins": "opposed", "J_meV": -0.8}, {"pair": "Fe1–Fe2", "distance_Å": 5.28, "neighbours": 2, "spins": "parallel", "J_meV": -0.41}, {"pair": "Fe1–Fe2", "distance_Å": 7.31, "neighbours": 2, "spins": "parallel", "J_meV": -0.01}, {"pair": "Fe1–Fe2", "distance_Å": 7.45, "neighbours": 2, "spins": "parallel", "J_meV": 0.06}, {"pair": "Fe1–Fe1", "distance_Å": 5.16, "neighbours": 2, "spins": "opposed", "J_meV": -0.42}, {"pair": "Fe1–Fe1", "distance_Å": 5.33, "neighbours": 2, "spins": "parallel", "J_meV": -0.7}, {"pair": "Fe1–Fe1", "distance_Å": 6.22, "neighbours": 2, "spins": "opposed", "J_meV": -0.6}, {"pair": "Fe1–Fe1", "distance_Å": 7.3, "neighbours": 2, "spins": "parallel", "J_meV": -0.02}, {"pair": "Fe1–Fe1", "distance_Å": 7.48, "neighbours": 2, "spins": "parallel", "J_meV": -0.1}, {"pair": "Fe2–Fe2", "distance_Å": 5.16, "neighbours": 2, "spins": "opposed", "J_meV": -1.3}, {"pair": "Fe2–Fe2", "distance_Å": 5.33, "neighbours": 2, "spins": "parallel", "J_meV": -0.27}, {"pair": "Fe2–Fe2", "distance_Å": 6.22, "neighbours": 2, "spins": "opposed", "J_meV": -0.09}, {"pair": "Fe2–Fe2", "distance_Å": 7.48, "neighbours": 2, "spins": "parallel", "J_meV": -0.12}]}, "structure": {"cell": {"a": 5.16, "b": 5.328, "c": 7.299, "alpha": 109.25, "beta": 97.06, "gamma": 107.26}, "sites": [["Zn", "2i", 0.4742, 0.2491, 0.7659], ["Fe", "1a", 0, 0, 0], ["Fe", "1g", 0, 0.5, 0.5], ["F", "2i", 0.1011, 0.8508, 0.7452], ["F", "2i", 0.1779, 0.3367, 0.6488], ["F", "2i", 0.2852, 0.9095, 0.1294], ["F", "2i", 0.2879, 0.3481, 0.0332], ["F", "2i", 0.3417, 0.7009, 0.4502]], "relaxed_in": "r²SCAN+U (U = 2.5 eV on Fe)", "starting_structure": "a calculated one from the Materials Project"}, "ground_state": {"method": "r²SCAN+U", "program": "dft", "energy_above_hull_meV_per_atom": 54, "magnetic_order": "antiferromagnetic"}, "notes_on_the_results": {"notes": ["They are fitted to E = −Σ J e·e over pairs of unit vectors, so a positive J favours parallel spins. There are 16 couplings, out to 7.5 Å, which take in those of longer bonds. Of the couplings, 2 are too small to tell from none, and taken as none. The fit misses the energies by 0.01 meV per spin, where those energies span 35 meV per spin.", "All of one atom's couplings add up to: Fe1 +31.9, Fe2 +33.5 meV. In such a sum each counts as positive where it favours this order. In the model, parallel spins lie 35 meV per spin above this order, with the structure held.", "In the model this order is stable against every small turn, so no spiral, canting or other order lies lower.", "The remaining notes are on the crystal's structure and ground state.", "The crystal's relaxation began in space group C2/c with 14 atoms in the primitive cell, and didn't keep that symmetry."]}, "run_times": {"this_property": ["r²SCAN+U single point, 26 runs (spin-polarised): from 8 s (28 atoms, 30 k-points) to 30 s (56 atoms, 18 k-points) on 16 vCPUs (AMD EPYC), summing to 8.0 min.", "UppASD, classical Heisenberg Monte Carlo temperature scan with the model's ground state and spin waves (4 spins and 38 couplings per cell, supercells of some thousands of spins): 26 s on 16 vCPUs (AMD EPYC).", "Together these used 2.2 vCPU-hours."]}}